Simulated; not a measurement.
{"formula": "Na2VF5", "space_group": "C2/c", "property": "magnetic ordering temperature, exchange couplings and magnons", "method": {"name": "r²SCAN+U (U = 1 eV on V) fit to collinear orders' energies, with a classical Monte Carlo", "program": "The DFT code and UppASD 6.0.2", "known_error": "On oxides and fluorides with a U it was mostly too low, and came within a quarter of the measured ordering temperature for 7 of 9 in our first test but only 1 of 11 in a second, where it gave 0.1 to 2 times the measured one, and it was far too high for a ferromagnetic iodide."}, "notes": ["These values belong to the calculated collinear order, which may well not be the real one, and another order would have others.", "The couplings are from the energies of collinear orders, with the relaxed crystal held. 16 runs were made, in cells of up to 32 atoms. The k-meshes have 24 to 60 points.", "The model leaves out anisotropy, which can hold a collinear order against a small gain.", "The Curie–Weiss temperature is much rougher than an ordering temperature, and can have the wrong sign where couplings compete.", "A coupling's neighbours are the number of such pairs that an atom of its first site has, on average.", "With the same couplings, quantum spins S would have mean-field and Curie–Weiss temperatures (S + 1)/S times as large as these classical ones.", "With a U the couplings and magnons may still be too strong. Classical spins order too low, which can hide that in the temperature.", "The remaining notes are on the crystal's structure and ground state.", "In our tests on five chlorides and bromides, the gap in r²SCAN with a U was up to 1.5 eV too narrow. We have tested no fluoride, whose gap may be several eV too narrow.", "r²SCAN+U can choose the wrong magnetic order, or give one to a crystal that really has none."], "caution": "Some of these results are doubtful; see the notes after them.", "values": {"neel_temperature_K": 0.7, "mean_field_temperature_K": 2.5, "curie_weiss_temperature_K": -2.1, "model_keeps_the_order": false, "magnon_bandwidth_meV": null, "mean_spins_with_what_they_induce_μB": {"V": 2.0}, "chief_couplings": [{"pair": "V–V", "distance_Å": 3.72, "neighbours": 2, "spins": "opposed", "J_meV": -0.31}, {"pair": "V–V", "distance_Å": 5.37, "neighbours": 2, "spins": "parallel", "J_meV": 0.03}, {"pair": "V–V", "distance_Å": 6.11, "neighbours": 4, "spins": "opposed", "J_meV": 0.0}, {"pair": "V–V", "distance_Å": 6.37, "neighbours": 4, "spins": "parallel", "J_meV": 0.0}, {"pair": "V–V", "distance_Å": 6.53, "neighbours": 4, "spins": "opposed", "J_meV": 0.0}, {"pair": "V–V", "distance_Å": 7.45, "neighbours": 2, "spins": "parallel", "J_meV": 0.0}]}, "structure": {"cell": {"a": 11.546, "b": 5.366, "c": 7.445, "beta": 113.45}, "sites": [["Na", "8f", 0.1403, 0.4928, 0.2625], ["V", "4a", 0, 0, 0], ["F", "4e", 0, 0.1558, 0.25], ["F", "8f", 0.0733, 0.305, 0.9634], ["F", "8f", 0.1636, 0.1411, 0.6348]], "relaxed_in": "r²SCAN+U (U = 1 eV on V)", "starting_structure": "a calculated one from the Alexandria database"}, "ground_state": {"method": "r²SCAN+U", "program": "dft", "energy_above_hull_meV_per_atom": 2, "magnetic_order": "antiferromagnetic"}, "notes_on_the_results": {"notes": ["They are fitted to E = −Σ J e·e over pairs of unit vectors, so a positive J favours parallel spins. There are 7 couplings, out to 7.4 Å, which take in those of longer bonds. The fit misses the energies by 0.00 meV per spin, where those energies span 0.67 meV per spin.", "All of one atom's couplings add up to: V +0.65 meV. In such a sum each counts as positive where it favours this order. In the model, parallel spins lie 0.59 meV per spin above this order, with the structure held.", "Cooled in UppASD, the model ends in another collinear order, under 0.01 meV per spin below this order. That gain is 0.8% of the cooled state's energy. In that state the V–V pairs at 6.11 Å that are opposed in this order have a mean cosine of +1.00, and the V–V pairs at 6.37 Å that are parallel in this order have a mean cosine of −1.00.", "In a classical Monte Carlo (UppASD) the cooled state orders at 0.70 K, against 2.5 K in mean field. That state isn't the collinear order that was calculated, but is nearly level with it and has no net moment either, so its temperatures are taken for the crystal's. In one direction its order has next to no stiffness, since its layers or chains are hardly coupled or since couplings cancel, and a lone layer or chain of such spins never quite orders. So the Monte Carlo's figure is only an estimate: the temperature at which the order spreads across the finite sample that was simulated, or across one of its layers. Whether and where the real crystal orders would depend on its anisotropy and on quantum fluctuations, which are left out."]}, "run_times": {"this_property": ["r²SCAN+U single point, 15 runs (spin-polarised): from 5 s (32 atoms, 24 k-points) to 36 s (32 atoms, 30 k-points) on 16 vCPUs, summing to 5.0 min.", "r²SCAN+U single point (16 atoms, 60 k-points, spin-polarised): 39 s on 4 vCPUs (Intel Xeon).", "UppASD, classical Heisenberg Monte Carlo temperature scan with the model's ground state (2 spins and 18 couplings per cell, supercells of some thousands of spins): 35 s on 16 vCPUs (AMD EPYC).", "Together these used 92 vCPU-minutes."]}}